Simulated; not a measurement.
{"formula": "Cs8I4Br3", "space_group": "C2/m", "property": "electric field gradients and quadrupole couplings", "method": {"name": "r²SCAN+rVV10", "program": "dft", "known_error": "In our tests on 74 crystals, none a known magnet or with a U, 83 quadrupole couplings lay typically 10% from the measured ones, but small ones can be far off, and in four salts with nearly degenerate d orbitals Fe's Mössbauer splittings were mostly 1.6 to 3 times too large."}, "notes": ["The gradients are for atoms at rest. Vzz is the tensor's principal value of largest size. A coupling is the size of eQVzz/h, for the isotope's tabulated quadrupole moment Q (Stone, IAEA, INDC(NDS)-0833, 2021). A site's number counts its element's sites in the structure's order.", "Spin–orbit coupling is left out, which can move the gradients at and beside I. In our tests it moved some heavy elements' by next to nothing, and Bi's in Bi₂Se₃ by over half.", "The gradients are those of the magnetic state, whose order, uneven filling of the orbitals or slight distortion can give a site a gradient or an asymmetry that the structure's symmetry forbids. Where it makes a site's atoms differ, the largest is given. An NQR line leaves out the hyperfine field of that order, which would split it.", "The remaining notes are on the crystal's structure and ground state.", "r²SCAN+rVV10 can choose the wrong magnetic order, or give one to a crystal that really has none."], "caution": "Some of these results are doubtful; see the notes after them.", "structure": {"cell": {"a": 14.968, "b": 14.963, "c": 10.598, "beta": 135.09}, "sites": [["Cs", "4g", 0, 0.2549, 0], ["Cs", "4h", 0, 0.244, 0.5], ["Cs", "4i", 0.2487, 0, 0.509], ["Cs", "4i", 0.2486, 0, 0.9873], ["I", "2a", 0, 0, 0], ["I", "2d", 0, 0.5, 0.5], ["I", "4e", 0.25, 0.25, 0], ["Br", "2c", 0, 0, 0.5], ["Br", "4f", 0.25, 0.25, 0.5]], "relaxed_in": "r²SCAN+rVV10", "starting_structure": "a calculated one from the Alexandria database"}, "values": {"sites": {"Cs1": {"Vzz_1e21_V_per_m2": 2.64, "asymmetry": 0.89, "isotope": "133Cs", "quadrupole_coupling_size_MHz": 0.219, "highest_NQR_line_MHz": 0.043}, "Cs2": {"Vzz_1e21_V_per_m2": -1.16, "asymmetry": 0.99, "isotope": "133Cs", "quadrupole_coupling_size_MHz": 0.097, "highest_NQR_line_MHz": 0.019}, "Cs3": {"Vzz_1e21_V_per_m2": 2.22, "asymmetry": 0.5, "isotope": "133Cs", "quadrupole_coupling_size_MHz": 0.184, "highest_NQR_line_MHz": 0.038}, "Cs4": {"Vzz_1e21_V_per_m2": 3.03, "asymmetry": 0.4, "isotope": "133Cs", "quadrupole_coupling_size_MHz": 0.251, "highest_NQR_line_MHz": 0.053}, "I1": {"Vzz_1e21_V_per_m2": -0.88, "asymmetry": 0.99, "isotope": "127I", "quadrupole_coupling_size_MHz": 14.7, "highest_NQR_line_MHz": 3.9}, "I2": {"Vzz_1e21_V_per_m2": 0.64, "asymmetry": 0.48, "isotope": "127I", "quadrupole_coupling_size_MHz": 10.6, "highest_NQR_line_MHz": 3.05}, "I3": {"Vzz_1e21_V_per_m2": 0.8, "asymmetry": 0.97, "isotope": "127I", "quadrupole_coupling_size_MHz": 13.3, "highest_NQR_line_MHz": 3.53}, "Br1": {"Vzz_1e21_V_per_m2": 0.188, "asymmetry": 0.41, "Vzz_axis": "at 46° to its shortest bond (to Cs)", "isotope": "79Br", "quadrupole_coupling_size_MHz": 1.4, "highest_NQR_line_MHz": 0.722}, "Br2": {"Vzz_1e21_V_per_m2": -0.56, "asymmetry": 0.99, "isotope": "79Br", "quadrupole_coupling_size_MHz": 4.19, "highest_NQR_line_MHz": 2.41}}}, "ground_state": {"method": "r²SCAN+rVV10", "program": "dft", "energy_above_hull_meV_per_atom": 62, "magnetic_order": "ferromagnetic", "kind_of_order_is_decided_in_this_method": false}, "notes_on_the_results": {"notes": ["By Löwdin's projections, Br1's p orbital along the axis of Vzz holds 1.82 electrons, and the two across it 1.82 each on average; Br2's p orbital along the axis of Vzz holds 1.84 electrons, and the two across it 1.83 each on average. These counts move charge from anions to cations, so they compare only between sites with like neighbours, and to about 0.03 electron. In our tests an imbalance of under 0.2 electron followed the gradient poorly.", "Where the asymmetry is near 1, Vzz's sign and axis say little.", "The remaining notes are on the crystal's structure and ground state.", "The magnetic order is undecided, since a rougher run with opposed spins, which are slight within the atomic spheres, ended near or below parallel spins and wasn't followed up.", "In r²SCAN+rVV10, a gap as narrow as this crystal's is often half the real one, or less."]}, "run_times": {"this_property": ["r²SCAN+rVV10 single point with electric field gradients (15 atoms, 48 k-points, spin-polarised): 60 s on 16 vCPUs (Intel Xeon).", "r²SCAN+rVV10 single point (15 atoms, 48 k-points, spin-polarised): 50 s on 16 vCPUs (AMD EPYC).", "Together these used 29 vCPU-minutes."]}}